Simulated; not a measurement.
{"formula": "ZnFe2O4", "space_group": "Fd-3m", "property": "the optical frequencies, with the atoms that move in each", "method": {"name": "lattice dynamics at Γ, starting from the crystal as relaxed in r²SCAN+D4", "program": "our DFT code", "run_in": "r²SCAN+D4", "as_run": ["Our DFT code calculated the vibrations at Γ from displacements in r²SCAN+D4, for the relaxed crystal, in its magnetic order and averaged over that order's domains."], "in_general": "The harmonic frequencies at the zone centre of the primitive cell are calculated in the ground state's own method and magnetic order, for a metal or an insulator. They leave out the longitudinal shift, anharmonicity and the rest of the zone, so they can't show that a crystal is stable. Against 15 or more crystals' measurements, r²SCAN's and HSE06's highest frequency was typically 2 or 3% off, more if soft. Our DFT code gives the force constants, or VASP the forces on displaced atoms, from which our own scripts take them. The scripts impose the crystal's symmetry and the acoustic sum rule, and find the modes."}, "notes": ["Our DFT code calculated the vibrations at Γ from displacements in r²SCAN+D4, for the relaxed crystal, in its magnetic order and averaged over that order's domains."], "structure": {"origin_choice": 2, "cell": {"a": 8.468}, "sites": [["Zn", "8a", 0.125, 0.125, 0.125], ["Fe", "16d", 0.5, 0.5, 0.5], ["O", "32e", 0.26, 0.26, 0.26]], "relaxed_in": "r²SCAN+D4", "starting_structure": "a measured one from the Crystallography Open Database"}, "values": {"lowest_optical_vibration_at_Γ_in_cm⁻¹": 101, "highest_vibration_at_Γ_without_the_longitudinal_shift_in_cm⁻¹": 637}, "notes_on_the_results": {"notes": ["Optical vibrations at Γ in cm⁻¹, each with the element that has the largest share of its kinetic energy: 101 (×3, 97% Fe), 157 (×3, 49% Zn), 172 (×3, 94% Zn), 189 (×2, 100% Fe), 283 (×3, 53% O), 294 (×3, 100% O), 329 (×3, 63% Fe), 331 (×3, 97% O), 332 (×2, 100% O), 392 (95% Fe), 416 (×3, 95% O), 463 (×2, 100% O), 492 (×3, 86% O), 546 (×3, 99% O), 614 (95% O), 637 (100% O). In a polar crystal these are the transverse frequencies.", "Each element's frequency in cm⁻¹, if one of its atoms moved in every primitive cell, all in step, with the other atoms held, as a root mean square over sites and directions: Zn 193, Fe 240 and O 420. The root mean square of all the frequencies at Γ, with the three acoustic ones as zero, is 350 cm⁻¹."]}, "run_times": {"this_calculation": ["Our DFT code, r²SCAN+D4 finite-difference Γ-point phonons with their ground state (28 atoms, 72 k-points, spin-polarised): 34 min on 16 vCPUs (Intel Xeon)."]}}